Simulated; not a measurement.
{"formula": "KPO3", "space_group": "P2_1/c", "property": "point defect", "of": {"defect": "interstitial K"}, "method": {"name": "DD-RSH-CAM supercell at one k-point, with the atoms held where r²SCAN left them after a search in PBEsol, and corrected for its size", "program": "VASP 6.6.1, with our DFT code for the band gap and the permittivities, and pydefect 0.10.1 for the correction"}, "notes": ["Charges from +1 to −1 were calculated, in a supercell of 120 atoms whose images lie 11.9 Å apart. There, at one mean-value k-point, away from Γ, VASP relaxed six defect structures with PBEsol, and then, with r²SCAN, the best at each charge that the defect held. A relaxation stops, often at its first step in the second functional, once it is predicted to gain under 4 meV more in the first or 8 meV in the second, and that gain is counted. One that runs out of steps may have up to 50 meV left. The size correction (after Kumagai and Oba) uses a static permittivity of 4.8 to 5.5 by axis.", "Only its likeliest places were calculated, so a lower one may have been missed. Only the nearest neighbours are listed, so longer bonds may be left out.", "In our tests on nine oxides of Zn, Cd or main-group metals, DD-RSH-CAM's gap was always wider than the measured one, by 0.7 eV on average. So this gap may be too wide, and levels may lie nearer one edge or both than is given.", "The remaining notes are on the crystal's structure and ground state.", "The gap in r²SCAN is typically 20 to 30% too narrow, by our tests."], "caution": "Some of these results are doubtful; see the notes after them.", "values": {"host_band_gap_eV": 10.38, "stable_charges": [1, 0], "further_charges_may_be_stable": true, "transition_levels": [{"charges": "+1/0", "above_valence_band_eV": 8.84, "below_conduction_band_eV": 1.54}]}, "structure": {"cell": {"a": 7.371, "b": 11.976, "c": 11.913, "beta": 114.96}, "sites": [["K", "4e", 0.0746, 0.1425, 0.4198], ["K", "4e", 0.2282, 0.082, 0.8784], ["K", "4e", 0.3056, 0.744, 0.9002], ["P", "4e", 0.2495, 0.171, 0.1769], ["P", "4e", 0.2825, 0.5715, 0.6541], ["P", "4e", 0.3914, 0.5549, 0.1638], ["O", "4e", 0.1037, 0.2379, 0.2045], ["O", "4e", 0.1526, 0.6617, 0.6644], ["O", "4e", 0.1614, 0.045, 0.1437], ["O", "4e", 0.2727, 0.5484, 0.0278], ["O", "4e", 0.2846, 0.5737, 0.2439], ["O", "4e", 0.3175, 0.2096, 0.0824], ["O", "4e", 0.36, 0.5768, 0.5576], ["O", "4e", 0.439, 0.1505, 0.3094], ["O", "4e", 0.4678, 0.5553, 0.79]], "relaxed_in": "r²SCAN", "starting_structure": "a measured one from the Crystallography Open Database"}, "ground_state": {"method": "r²SCAN", "program": "our DFT code", "energy_above_hull_meV_per_atom": 0, "magnetic_order": "none"}, "notes_on_the_results": {"notes": ["VASP then ran DD-RSH-CAM on two of the defect's structures and on the perfect cell, with the atoms held. Those are the states that were stable in r²SCAN or might become so, and the hybrid hasn't tested any other charge. The valence-band top is the perfect cell's highest level, moved by r²SCAN's step from its k-point to the true top, and the gap of 10.4 eV is DD-RSH-CAM's by our DFT code. DD-RSH-CAM's share of exact exchange falls from 100% at short range to 45% at long range, which is the inverse of the crystal's electronic permittivity, and is half way between at 0.3 Å.", "As the Fermi level rises through the gap, the defect's charge goes from +1 to 0. (+1/0) lies 8.84 eV above the valence-band top and 1.54 eV below the conduction-band bottom. No negative state was found to be stable in the gap (but no starting structure put a second electron into the first one's distortion).", "Counting from the valence-band top, the study from r²SCAN's energies, in HSE06's gap of 7.0 eV, has (+1/0) at 4.71 eV. That puts (+1/0) 2.33 eV below HSE06's conduction-band bottom. That study's energy at a charge of 0 isn't plain r²SCAN's, whose self-interaction tends to spread a carrier. The trapped electron's energy is taken from its orbital, as calculated in the same structure without that carrier. Not all of that study's levels are settled.", "At a charge of +1, it has 5 O at 2.46 to 2.77 Å and 1 K at 2.96 Å. At a charge of 0, with one unpaired electron and 61% of the atoms' spin on one P and one O, it has 6 O at 2.48 to 2.86 Å and 1 K at 3.02 Å, and one O atom has moved 0.8 Å off its site.", "At a charge of 0, DD-RSH-CAM leaves a force of 1.8 eV/Å, net of any in the perfect cell, on an atom, so that state might gain up to some tenths of an eV by relaxing. With self-interaction taken out, the study in r²SCAN traps an electron 2.33 eV from the conduction-band bottom, at a charge of 0. Methods can differ by half an eV or more on such a carrier, even on one structure.", "Another form of this crystal is 5 meV per atom lower, so this one may be unstable to a distortion that this supercell can't hold."], "on_the_method": {"known_error": "This sort of defect wasn't checked systematically, but donors' levels deeper than 0.1 eV were 0.4 eV from measured ones on average, and anion vacancies' 0.2 eV."}}, "run_times": {"this_property": ["Our DFT code, r²SCAN DFPT permittivity and Born charges with their ground state (60 atoms, 12 k-points, further k-points of its own for the field's response): 33 s on 16 vCPUs (Intel Xeon).", "Our DFT code, RPA@r²SCAN dielectric matrix at one q-point with its ground state (60 atoms, 2 k-points, 3,977 empty bands, 100 eV screening cutoff): 15 min on 16 vCPUs (Intel Xeon).", "Our DFT code, DD-RSH-CAM single point (60 atoms, 6 k-points): 2.7 min on 32 vCPUs (Intel Xeon).", "Our DFT code, DD-RSH-CAM's screened stand-in single point with band energies (60 atoms, 6 k-points, bands at 1 k-point): 4.0 min on 32 vCPUs (Intel Xeon).", "Our DFT code, r²SCAN single point (60 atoms, 12 k-points): 10 s on 16 vCPUs (Intel Xeon).", "Our DFT code, HSE06 single point with band energies (60 atoms, 6 k-points, bands at 1 k-point): 5.4 min on 32 vCPUs (AMD EPYC).", "Our DFT code, r²SCAN single point with band energies (60 atoms, 24 k-points, bands at 4 k-points): 31 s on 16 vCPUs (Intel Xeon).", "Our DFT code, r²SCAN DFPT Γ-point phonons, permittivity and Born charges with their ground state (60 atoms, 12 k-points, further k-points of its own for the field's response): 4.8 min on 16 vCPUs (Intel Xeon).", "pydefect, finite-size charge corrections, 11 runs: 2 to 3 s each on 4 vCPUs (AMD EPYC), summing to 30 s.", "Its runs, timed or not, include those on the perfect crystal, and the semilocal search for the defect's structures."]}}